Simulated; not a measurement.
{"formula": "LaMg5Ru2", "space_group": "P4_2/ncm", "property": "relaxed structure and formation energy", "method": {"name": "r²SCAN", "program": "dft", "known_error": "On alloys and other crystals with few anions or none in our tests, it missed measured formation enthalpies by 0.05 eV per atom and volumes by 1.5% on average. Its competing phases and elements may have used any of our builds. Put on one zero, their energies agreed within 0.13 meV per atom in nine of ten, but about one magnetic run in fifty ended in another state."}, "notes": ["A learned potential took the relaxation's first steps, and DFT finished it. No distortion of lower symmetry was looked for, except any that an order of spins or orbitals brings, so the crystal may be unstable against one.", "The hull is built from a list of measured and predicted phases of these elements, in the same method. Most of those were relaxed by a learned potential and then loosely by DFT, which in a few left the potential's cell as it was.", "In our tests the cohesive energies of 22 transition metals missed by 0.4 eV per atom on average, and a compound carries its elements' errors in proportion.", "The states at the Fermi level are averaged over about 0.1 eV.", "A label such as Mg1 counts that element's sites, in the structure's order.", "The formation energy is relative to double hcp La, hcp Mg and hcp Ru.", "Our list of phases has no other structure of this formula, so none was compared."], "structure": {"origin_choice": 2, "cell": {"a": 9.739, "c": 7.123}, "sites": [["La", "4e", 0.25, 0.25, 0.0957], ["Mg", "4c", 0, 0, 0.5], ["Mg", "16j", 0.0504, 0.7081, 0.6528], ["Ru", "8i", 0.0727, 0.0727, 0.1523]], "relaxed_in": "r²SCAN", "before_relaxation": {"source": "a guess, made by putting other elements into another crystal's structure, and relaxing or resizing it with learned potentials", "space_group": "P4_2/ncm", "origin_choice": 2, "cell": {"a": 9.682, "c": 7.191}, "sites": [["La", "4e", 0.25, 0.25, 0.0767], ["Mg", "4c", 0, 0, 0.5], ["Mg", "16j", 0.0489, 0.7038, 0.6538], ["Ru", "8i", 0.0765, 0.0765, 0.1591]]}}, "values": {"formation_energy_eV_per_atom": -0.134, "energy_above_hull_meV_per_atom": 24, "cohesive_energy_eV_per_atom": 3.27, "band_gap_eV": 0.0, "states_at_fermi_level_per_eV_per_atom": 0.42, "unenhanced_sommerfeld_coefficient_mJ_per_K2_per_mol_of_atoms": 1.0, "density_g_per_cm3": 4.55, "volume_Å3_per_atom": 21.11, "magnetic_order": "none", "dimensions_of_bonding": 3, "is_polar": false, "nearest_neighbours_Å": {"La–Ru": 2.47, "Mg–Ru": 2.67}, "neighbours": {"La": "2 Ru at 2.47 Å (161° apart), 10 Mg (4 at 3.44, 4 at 3.45 and 2 at 3.51 Å) and 2 La at 3.56 Å", "Mg1": "2 Ru at 2.67 Å (180° apart) and 8 Mg (4 at 3.08 and 4 at 3.24 Å)", "Mg2": "3 Ru (1 at 2.74 and 2 at 2.81 Å), 5 Mg (2 at 3.08, 2 at 3.13 and 1 at 3.24 Å) and 2 La at 3.44 and 3.45 Å", "Ru": "1 La at 2.47 Å, 7 Mg (1 at 2.67, 2 at 2.74 and 4 at 2.81 Å) and 1 Ru at 2.95 Å"}, "lowest_mixture_of_other_formulas": [{"formula": "LaMg4Ru", "space_group": "Pmma", "share_of_atoms": 0.562, "formation_energy_eV_per_atom": -0.157, "structure_is_from": "Alexandria"}, {"formula": "Mg3Ru2", "space_group": "P4_132", "share_of_atoms": 0.312, "formation_energy_eV_per_atom": -0.138, "structure_is_from": "the Materials Project"}, {"formula": "LaMg2Ru", "space_group": "Pnma", "share_of_atoms": 0.125, "formation_energy_eV_per_atom": -0.213, "structure_is_by_analogy": true}], "energy_above_that_mixture_meV_per_atom": 24}, "notes_on_the_results": {"notes": ["The relaxed crystal is itself among the listed phases, one built by analogy with a form of CeMg₅Ru₂.", "No lower state came from starting with parallel or opposed spins."]}, "run_times": {"relaxation_and_ground_state": ["The learned potential PET-MAD, first guess at the structure, which DFT may not use (32 atoms): 14 s on 4 vCPUs (AMD EPYC).", "r²SCAN single point, 3 runs (32 atoms): from 21 s (48 k-points, light settings) to 97 s (16 k-points, spin-polarised) on 4 vCPUs (Intel Xeon), summing to 2.9 min.", "r²SCAN single point, 10 runs: from 19 s (32 atoms, 175 k-points) to 56 s (32 atoms, 54 k-points, spin-polarised, light settings) on 16 vCPUs (Intel Xeon), summing to 5.9 min.", "r²SCAN relaxation (32 atoms, 54 k-points, 6 steps): 24 s on 16 vCPUs (Intel Xeon).", "r²SCAN single point with band energies (32 atoms, 72 k-points, bands at 60 k-points): 37 s on 16 vCPUs (Intel Xeon).", "Together these used 2.0 vCPU-hours."]}}